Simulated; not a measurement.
{"series": "Permittivity and gap: rutile TiO₂ with 2 Y for Ti in 8 formula units, made neutral, in the lowest arrangement found, stress-free", "what_changes": "what makes it neutral", "about": "These values are gathered from the members' own records, and the series may have further members that aren't given here. A pair of members is compared in the methods that have both. The methods disagree on it if two put it in opposite orders, each by more than any stated margin, and it's otherwise too close to tell if one is within that margin. Signs are counted likewise. A percentage is null where the mean size is within the margin. Agreement between methods doesn't show that they're right.", "quantities": [{"quantity": "1000 over the mean static permittivity", "methods_and_checks": ["DFT in VASP at 0 K, in small ordered cells, from structures that the learned potential PET-MAD proposed. Each functional has its own relaxations. A ferroelectric cell's permittivity is that of one frozen domain. So a dopant or strain that makes it more polar can lower it here, and yet raise it at room temperature, by bringing the Curie point nearer. No such permittivity has a check against measurements. Of the checks against measurements that bear on such cells, r²SCAN+rVV10 passed 1 and missed 3, as the members' records say. It missed the check of changes with doping and alloying. A doped cell is one arrangement in one shape of cell, either of which can decide the sign of a change. Undoped rutile TiO₂ is much too soft here. Its permittivity in r²SCAN+rVV10 is about 270 along a and 440 along c, against a measured 90 and 167 at room temperature, and 115 and 251 at 4 K (Samara and Peercy). So it probably turns polar too readily with strain or dopants. In PBEsol even the stress-free crystal distorts, by its vibration at (½, ½, ¼), which the real one doesn't."], "members": [{"member": "1 Mo for Ti", "note": "As the cell repeats, its added Mo and Y atoms form endless rows of sites under 4.7 Å apart. By formal charges, its ions' shifts give a polarisation in µC/cm² of 16 in r²SCAN+rVV10, 15.6 in PBEsol and 14.5 in the LDA. Its own record lists a doubt.", "r²SCAN+rVV10": 26.2, "PBEsol": 23.4, "LDA": 25.9}, {"member": "1 O vacancy", "note": "As the cell repeats, its added Y atoms form endless sheets of sites under 4.7 Å apart. By formal charges, its ions' shifts give a polarisation in µC/cm² of 10.5 in r²SCAN+rVV10, 10.3 in PBEsol and 9.7 in the LDA.", "r²SCAN+rVV10": 29.1, "PBEsol": 28.3, "LDA": 30.8}, {"member": "1 W for Ti", "note": "As the cell repeats, its added W and Y atoms form endless rows of sites under 4.7 Å apart. By formal charges, its ions' shifts give a polarisation in µC/cm² of 13.8 in r²SCAN+rVV10, 13.3 in PBEsol and 12 in the LDA. Its own record lists a doubt.", "r²SCAN+rVV10": 22.1, "PBEsol": 19.1, "LDA": 22.1}, {"member": "2 Cl for O", "note": "As the cell repeats, its added Y atoms form endless sheets of sites under 4.7 Å apart.", "r²SCAN+rVV10": 16.7, "PBEsol": 15.5, "LDA": 20.5}, {"member": "2 F for O", "note": "As the cell repeats, its added Y atoms form endless sheets of sites under 4.7 Å apart, with the arrangement that is lowest in r²SCAN+rVV10 and the LDA. By formal charges, its ions' shifts give a polarisation in µC/cm² of 6.1 in r²SCAN+rVV10, 6.5 in PBEsol and 6.2 in the LDA. The rutile cell ends in another form in PBEsol than in r²SCAN+rVV10 and the LDA, so their values are for different structures, in which some distances differ by about 1.8 Å or more, even at one volume. Its own record lists a doubt.", "r²SCAN+rVV10": 21.5, "PBEsol": 31.9, "LDA": 23.9}, {"member": "2 interstitial H", "note": "As the cell repeats, its added Y atoms form endless sheets of sites under 4.7 Å apart. By formal charges, its ions' shifts give a polarisation in µC/cm² of 4.9 in r²SCAN+rVV10, 5.1 in PBEsol and 3.5 in the LDA. The rutile cell ends in another form in the LDA than in r²SCAN+rVV10 and PBEsol, so their values are for different structures, in which some distances differ by about 1.5 Å or more, even at one volume. Its own record lists a doubt.", "r²SCAN+rVV10": 21.6, "PBEsol": 20.5, "LDA": 18.0}, {"member": "2 interstitial Li", "note": "As the cell repeats, its added Y and Li atoms form an endless network of sites under 4.7 Å apart. By formal charges, its ions' shifts give a polarisation in µC/cm² of 21.5 in r²SCAN+rVV10, 21.1 in PBEsol and 9.8 in the LDA. Its own record lists a doubt.", "r²SCAN+rVV10": 26.9, "PBEsol": 24.2, "LDA": 16.3}], "agreement": {"margin": 0.4, "all methods": {"on_each_member's_sign": {"agree": 7, "disagree": 0}, "on_each_pair's_order": {"agree": 10, "disagree": 10, "too_close_to_tell": 1}}, "PBEsol against r²SCAN+rVV10": {"on_each_member's_sign": {"agree": 7, "disagree": 0}, "on_each_pair's_order": {"agree": 15, "disagree": 5, "too_close_to_tell": 1}, "mean_difference": -0.171, "mean_absolute_difference_as_percent_of_the_mean_size": 13.4, "mean_absolute_difference_in_changes_between_members_as_percent_of_their_mean_size": 87.1}, "LDA against r²SCAN+rVV10": {"on_each_member's_sign": {"agree": 7, "disagree": 0}, "on_each_pair's_order": {"agree": 13, "disagree": 7, "too_close_to_tell": 1}, "mean_difference": -0.943, "mean_absolute_difference_as_percent_of_the_mean_size": 13.7, "mean_absolute_difference_in_changes_between_members_as_percent_of_their_mean_size": 108.7}}}, {"quantity": "the permittivity between fields of ±1 MV/cm along the most polarisable axis", "methods_and_checks": ["DFT in VASP at 0 K, in small ordered cells, from structures that the learned potential PET-MAD proposed. Each functional has its own relaxations. Of the checks against measurements that bear on such cells, r²SCAN+rVV10 passed none and missed 1, as the members' records say. A doped cell is one arrangement in one shape of cell, either of which can decide the sign of a change."], "members": [{"member": "1 Mo for Ti", "note": "As the cell repeats, its added Mo and Y atoms form endless rows of sites under 4.7 Å apart. Its own record lists a doubt.", "r²SCAN+rVV10": 40.3, "PBEsol": 45.3, "LDA": 38.1}, {"member": "1 O vacancy", "note": "As the cell repeats, its added Y atoms form endless sheets of sites under 4.7 Å apart.", "r²SCAN+rVV10": 44.4, "PBEsol": 45.4, "LDA": 39.5}, {"member": "1 W for Ti", "note": "As the cell repeats, its added W and Y atoms form endless rows of sites under 4.7 Å apart. Its own record lists a doubt.", "r²SCAN+rVV10": 47.6, "PBEsol": 54.5, "LDA": 43.7}, {"member": "2 Cl for O", "note": "As the cell repeats, its added Y atoms form endless sheets of sites under 4.7 Å apart.", "r²SCAN+rVV10": 68.2, "PBEsol": 73.1, "LDA": 54.3}, {"member": "2 F for O", "note": "As the cell repeats, its added Y atoms form endless sheets of sites under 4.7 Å apart, with the arrangement that is lowest in r²SCAN+rVV10 and the LDA. The rutile cell ends in another form in PBEsol than in r²SCAN+rVV10 and the LDA, so their values are for different structures, in which some distances differ by about 1.8 Å or more, even at one volume. Its own record lists a doubt.", "r²SCAN+rVV10": 51.2, "PBEsol": 42.3, "LDA": 45.7}, {"member": "2 interstitial H", "note": "As the cell repeats, its added Y atoms form endless sheets of sites under 4.7 Å apart. The rutile cell ends in another form in the LDA than in r²SCAN+rVV10 and PBEsol, so their values are for different structures, in which some distances differ by about 1.5 Å or more, even at one volume. Its own record lists a doubt.", "r²SCAN+rVV10": 56.9, "PBEsol": 62.5, "LDA": 65.8}, {"member": "2 interstitial Li", "note": "As the cell repeats, its added Y and Li atoms form an endless network of sites under 4.7 Å apart. The field switches it in the LDA. Its own record lists a doubt.", "r²SCAN+rVV10": 41.8, "PBEsol": 51.2, "LDA": 261.0}], "agreement": {"margin": 1.7, "all methods": {"on_each_member's_sign": {"agree": 7, "disagree": 0}, "on_each_pair's_order": {"agree": 10, "disagree": 9, "too_close_to_tell": 2}}, "PBEsol against r²SCAN+rVV10": {"on_each_member's_sign": {"agree": 7, "disagree": 0}, "on_each_pair's_order": {"agree": 14, "disagree": 5, "too_close_to_tell": 2}, "mean_difference": 3.41, "mean_absolute_difference_as_percent_of_the_mean_size": 11.9, "mean_absolute_difference_in_changes_between_members_as_percent_of_their_mean_size": 55.8}, "LDA against r²SCAN+rVV10": {"on_each_member's_sign": {"agree": 7, "disagree": 0}, "on_each_pair's_order": {"agree": 13, "disagree": 6, "too_close_to_tell": 2}, "mean_difference": 28.2, "mean_absolute_difference_as_percent_of_the_mean_size": 73.8, "mean_absolute_difference_in_changes_between_members_as_percent_of_their_mean_size": 605.5}}}, {"quantity": "the gap, in eV", "methods_and_checks": ["DFT in VASP at 0 K, in small ordered cells, from structures that the learned potential PET-MAD proposed. Each functional has its own relaxations, but for the hybrids and any G₀W₀, which are on the r²SCAN+rVV10 structures. Of the checks against measurements that bear on such cells, HSE06 passed 1 and missed none, as the members' records say. A doped cell is one arrangement in one shape of cell, either of which can decide the sign of a change."], "members": [{"member": "1 Mo for Ti", "note": "As the cell repeats, its added Mo and Y atoms form endless rows of sites under 4.7 Å apart. Its own record lists a doubt.", "r²SCAN+rVV10": 2.77, "PBEsol": 2.4, "LDA": 2.35, "HSE06": 3.9, "dielectric-dependent hybrid": 4.02}, {"member": "1 O vacancy", "note": "As the cell repeats, its added Y atoms form endless sheets of sites under 4.7 Å apart.", "r²SCAN+rVV10": 2.96, "PBEsol": 2.57, "LDA": 2.54, "HSE06": 4.18, "dielectric-dependent hybrid": 4.26}, {"member": "1 W for Ti", "note": "As the cell repeats, its added W and Y atoms form endless rows of sites under 4.7 Å apart. Its own record lists a doubt.", "r²SCAN+rVV10": 2.84, "PBEsol": 2.44, "LDA": 2.4, "HSE06": 4.05, "dielectric-dependent hybrid": 4.13}, {"member": "2 Cl for O", "note": "As the cell repeats, its added Y atoms form endless sheets of sites under 4.7 Å apart.", "r²SCAN+rVV10": 2.48, "PBEsol": 2.08, "LDA": 2.0, "HSE06": 3.59, "dielectric-dependent hybrid": 3.55}, {"member": "2 F for O", "note": "As the cell repeats, its added Y atoms form endless sheets of sites under 4.7 Å apart, with the arrangement that is lowest in r²SCAN+rVV10 and the LDA. The rutile cell ends in another form in PBEsol than in r²SCAN+rVV10 and the LDA, so their values are for different structures, in which some distances differ by about 1.8 Å or more, even at one volume. Its own record lists a doubt.", "r²SCAN+rVV10": 2.66, "PBEsol": 2.77, "LDA": 2.28, "HSE06": 3.93, "dielectric-dependent hybrid": 3.94}, {"member": "2 interstitial H", "note": "As the cell repeats, its added Y atoms form endless sheets of sites under 4.7 Å apart. The rutile cell ends in another form in the LDA than in r²SCAN+rVV10 and PBEsol, so their values are for different structures, in which some distances differ by about 1.5 Å or more, even at one volume. Its own record lists a doubt.", "r²SCAN+rVV10": 2.84, "PBEsol": 2.45, "LDA": 2.39, "HSE06": 4.08, "dielectric-dependent hybrid": 4.07}, {"member": "2 interstitial Li", "note": "As the cell repeats, its added Y and Li atoms form an endless network of sites under 4.7 Å apart. Its own record lists a doubt.", "r²SCAN+rVV10": 3.02, "PBEsol": 2.62, "LDA": 2.54, "HSE06": 4.26, "dielectric-dependent hybrid": 4.35}], "agreement": {"margin": 0.02, "all methods": {"on_each_member's_sign": {"agree": 7, "disagree": 0}, "on_each_pair's_order": {"agree": 14, "disagree": 6, "too_close_to_tell": 1}}, "PBEsol against r²SCAN+rVV10": {"on_each_member's_sign": {"agree": 7, "disagree": 0}, "on_each_pair's_order": {"agree": 15, "disagree": 5, "too_close_to_tell": 1}, "mean_difference": -0.32, "mean_absolute_difference_as_percent_of_the_mean_size": 12.6, "mean_absolute_difference_in_changes_between_members_as_percent_of_their_mean_size": 69.9}, "LDA against r²SCAN+rVV10": {"on_each_member's_sign": {"agree": 7, "disagree": 0}, "on_each_pair's_order": {"agree": 19, "disagree": 0, "too_close_to_tell": 2}, "mean_difference": -0.439, "mean_absolute_difference_as_percent_of_the_mean_size": 15.7, "mean_absolute_difference_in_changes_between_members_as_percent_of_their_mean_size": 19.7}, "HSE06 against r²SCAN+rVV10": {"on_each_member's_sign": {"agree": 7, "disagree": 0}, "on_each_pair's_order": {"agree": 19, "disagree": 1, "too_close_to_tell": 1}, "mean_difference": 1.2, "mean_absolute_difference_as_percent_of_the_mean_size": 43.0, "mean_absolute_difference_in_changes_between_members_as_percent_of_their_mean_size": 31.9}, "dielectric-dependent hybrid against r²SCAN+rVV10": {"on_each_member's_sign": {"agree": 7, "disagree": 0}, "on_each_pair's_order": {"agree": 20, "disagree": 0, "too_close_to_tell": 1}, "mean_difference": 1.25, "mean_absolute_difference_as_percent_of_the_mean_size": 44.7, "mean_absolute_difference_in_changes_between_members_as_percent_of_their_mean_size": 41.9}}}]}